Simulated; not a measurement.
{"formula": "Sc2MgSn2", "space_group": "P4/mbm", "property": "band gap", "method": {"name": "HSE06, without phonons or spin–orbit coupling", "program": "dft", "known_error": "In our tests HSE06 closed several narrow gaps, of up to 0.3 eV, and an optical one of 0.75 eV. A zero can also be false where the real crystal has a lower symmetry."}, "values": {"band_gap_eV": 0.0, "band_gap_with_spin_orbit_eV": null}, "structure": {"cell": {"a": 7.443, "c": 4.205}, "sites": [["Sc", "4g", 0.1728, 0.6728, 0], ["Mg", "2b", 0, 0, 0.5], ["Sn", "4h", 0.3666, 0.8666, 0.5]], "relaxed_in": "r²SCAN", "starting_structure": "a calculated one from the Alexandria database"}, "ground_state": {"method": "r²SCAN", "program": "dft", "energy_above_hull_meV_per_atom": 49, "band_gap_eV": 0.0, "band_gap_with_spin_orbit_eV": 0.0, "magnetic_order": "none"}, "notes_on_the_results": {"notes": ["HSE06 with spin–orbit coupling wasn't run, since so plain a metal would have no gap with it either."]}, "run_times": {"this_property": ["HSE06 single point with band energies (10 atoms, 64 k-points, bands at 5 k-points): 23 s on 16 vCPUs (AMD EPYC)."]}}